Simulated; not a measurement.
{"formula": "Mg3Sc4S8", "space_group": "C2/m", "property": "optical response and colour of a metal", "method": {"name": "r²SCAN", "program": "dft", "known_error": "In our tests on 21 metals, its reflectance near 633 nm missed the measured one by 4 percentage points in the median, but by 19 to 28 in copper, TiN and AuAl₂, and in an earlier test by 38 in VN."}, "notes": ["The spectrum is that of independent particles, without local fields or spin–orbit coupling. The free electrons' damping isn't calculated, but taken as 0.1 eV. The transitions between bands are smeared by 0.1 eV, and their lifetimes, which would smooth peaks and dips, are left out.", "A reflectance is a flat surface's at normal incidence, and the colour is that of its mirror reflection in daylight. They and ε are means over polarisations. The film is free-standing and has that mean ε, and the sunlight is AM1.5G. The sphere is far smaller than the wavelength, and a value for a range is a mean over photon energy. The dip is the lowest clear local minimum from 390 to 750 nm, and its place is only rough.", "The lowest plasmon is taken as the first energy at which ε₁ rises through zero with an ε₂ under 2, or under 5 if that zero is sharp. The strongest peak of energy loss can lie far higher."], "values": {"unscreened_plasma_energy_of_free_electrons_eV": 3.27, "least_unscreened_plasma_energy_over_polarisations_eV": 3.02, "polarisation_of_plasmon_and_onset": "in the direction in which the crystal conducts best", "lowest_plasmon_eV": 1.42, "interband_onset_eV": null, "width_of_clear_window_above_plasmon_eV": 0.09, "reflectance_percent": {"450 nm": 18, "550 nm": 11, "633 nm": 8, "650 nm": 8}, "permittivity_at_633_nm": {"ε1": 2.9, "ε2": 0.99}, "dip_in_reflectance": {"wavelength_nm": 660, "reflectance_percent": 8}, "interband_ε2": {"0.5 eV": 0.84, "0.75 eV": 2.0, "1 eV": 1.7, "1.25 eV": 0.96, "1.5 eV": 1.3, "2 eV": 0.76, "3 eV": 0.6, "5 eV": 6.8}, "colour_CIELAB": {"L*": 40, "a*": -1, "b*": -15, "C*": 15}, "sunlight_absorbed_by_an_opaque_piece_percent": 72, "daylight_through_a_10_nm_film_percent": 92, "width_of_hyperbolic_range_eV": 0.06, "absorption_of_a_small_sphere_in_water_um2_per_um3": {"400 to 700 nm": 2.5, "700 to 1350 nm": 20}, "mean_interband_ε2_from_800_to_2500_nm": 1.4}, "structure": {"cell": {"a": 10.39, "b": 10.378, "c": 7.352, "beta": 134.74}, "sites": [["Mg", "2a", 0, 0, 0], ["Mg", "4e", 0.25, 0.25, 0], ["Sc", "2b", 0, 0.5, 0], ["Sc", "2d", 0, 0.5, 0.5], ["Sc", "4f", 0.25, 0.25, 0.5], ["S", "4g", 0, 0.2482, 0], ["S", "4h", 0, 0.2509, 0.5], ["S", "4i", 0.2501, 0, 0.4989], ["S", "4i", 0.2532, 0, 0.0072]], "relaxed_in": "r²SCAN", "starting_structure": "a calculated one from the Alexandria database"}, "ground_state": {"method": "r²SCAN", "program": "dft", "energy_above_hull_meV_per_atom": 50, "magnetic_order": "none"}, "notes_on_the_results": {"notes": ["The free electrons' plasma energy is 3.27 eV (3.5 along b, 3.3 at 35° from c and 3.0 at 10° from a). The plasmon is given for light polarised in the direction in which the crystal conducts best. With the transitions between bands, the lowest plasmon lies at 1.42 eV, where that polarisation's ε₁ rises through zero and ε₂, with the free electrons' part, is 1.3.", "Up to 8 eV, the mean ε₂ of the transitions between bands has local peaks of 2.3 at 0.9 eV, 1.4 at 1.6 eV and 7.6 at 6.2 eV. For light polarised in the direction in which the crystal conducts best, the ε₂ of the transitions between bands is already over 1 at 0.3 eV, the lowest energy that is looked at, so no onset is given. But it falls under 1 higher up. Counting only energies below 5 eV, it stays there longest from 1.94 eV, and that stretch ends at 3.14 eV. It stays under 1 from the plasmon up to 1.50 eV, which is a clear window of 0.09 eV, less than the transitions are smeared by.", "At 633 nm, depending on the polarisation, the reflectance runs from 7 to 10%, a contrast of 3 points.", "Between 0.5 and 5 eV, a small sphere of it in water absorbs with its most prominent peak at 1.17 eV, where its cross-section for each volume is 44 μm² per μm³ and ε is −3.4 + 1.8i for the polarisation that absorbs most. The sphere's plasmon needs ε₁ near −3.5 and a small ε₂.", "From 1.24 eV to 1.30 eV the crystal is hyperbolic: ε₁ is negative for one polarisation and positive for another, and in both larger in size than ε₂. The loss matters least at 1.27 eV, where ε is −1.8 + 1.4i along b and 1.7 + 1.4i at 7° from a. Its lower end is set by the positive ε₁, and just beyond it ε is 1.2 + 1.3i at 7° from a. Its upper end is set by the negative ε₁, and just beyond it ε is −1.3 + 1.4i along b."]}, "run_times": {"this_property": ["r²SCAN single point with independent-particle optics (15 atoms, 6×6×6 k-mesh, 165 bands, k·p interpolation between the k-points): 77 s on 16 vCPUs (AMD EPYC)."]}}